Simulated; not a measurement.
{"material": "amorphous Ti₀.₈La₀.₂O₁.₃₈N₀.₃₅ on 4H-SiC", "family": "amorphous insulators on GaN and silicon carbide", "design": {"channel": "4H-SiC", "host": "Ti", "guest": "La", "share": 0.2, "nitrogen": 0.2}, "what": "one periodic stack of amorphous Ti₀.₈La₀.₂O₁.₃₈N₀.₃₅ and 4H-SiC(0001), with two interfaces", "formula": "La7Ti29C120H24N15O58Si120", "method": "Quenched from the melt with the learned potential PET-MAD, and partly relaxed in r²SCAN with the channel's inner planes held. The barriers use this stack's line-up, HSE06 edges for the channel, and dielectric-dependent PBE0 edges for the vibrating glass. The channel is two mirrored halves, whose backs are capped with hydrogen and face each other across a gap.", "check_against_measurements": {"summary": "Barriers for holes were compared with 18 photoemission values from three groups, mostly of simple oxides on GaN. A change of insulator within one group's values was 0.63 eV off, against 1.03 eV for predicting no change, but among the metal oxides alone it was hardly better than predicting no change. Barriers for electrons failed the same check (1.6 eV off, no better than no change), and oxynitrides, the interface's own dipole and the other properties are unchecked.", "properties": {"barrier for holes": {"bar": "missed, with an error in a change of 0.63 eV, where 0.5 was allowed and predicting no change gives 1.03", "least_change_taken_as_resolved": "0.65 eV"}}, "failed": {"barrier for electrons": "an error in a change of 1.63 eV, against a bar of 0.50 and 1.60 for predicting no change"}}, "known_limit": "Against 12 measured cases on GaN and SiC, ten of this method's conduction edges were within about 0.8 eV, as often high as low. MgO's was about 3 eV too low, and that of an oxide of Al and Ti 1.5 eV too high. So a change in the barrier for electrons between insulators was no better than predicting none.", "caveats": ["By our own rule, a cell is partly crystallised if its cations' strongest Bragg peak is over half a perfect crystal's. Glassy ones have 0.15 to 0.4 of it, and some lie between.", "The hybrid's gaps of these glasses can miss those of real films by about 2 eV either way. Silica's is 9.9 eV against a measured 8.9 (Afanas'ev and Stesmans, 2000), and MgO's barriers on GaN are 2.3 eV for holes and 0.1 for electrons, against a measured 1.2 and 2.8 (Supardan and colleagues, 2019)."], "quench_ps": 13.8, "partly_crystallised": false, "strongest_bragg_peak_of_the_cations": 0.344, "barriers_ev": {"electrons": -0.641, "holes": 1.065}, "r2scan_gap_at_one_k_point_ev": 1.735, "largest_force_left_ev_angstrom": 0.051, "structure_from_learned_potential": {"lattice_angstrom": [[9.228, 5.328, 0.0], [-9.228, 5.328, 0.0], [0.0, 0.0, 43.803]], "sites_fractional": [["Si", 0.9909, 0.5002, 0.6275], ["Si", 0.1643, 0.8356, 0.6244], ["Si", 0.9964, 0.9976, 0.6246], ["Si", 0.1653, 0.3386, 0.627], ["Si", 0.3309, 0.6684, 0.6251], ["Si", 0.3314, 0.171, 0.6262], ["Si", 0.4962, 0.5021, 0.6253], ["Si", 0.6667, 0.8348, 0.6257], ["Si", 0.4959, 0.0048, 0.6256], ["Si", 0.6625, 0.3359, 0.6256], ["Si", 0.8292, 0.6659, 0.624], ["Si", 0.8266, 0.1672, 0.6265], ["C", 0.1618, 0.6657, 0.6121], ["C", 0.3305, 0.0031, 0.6107], ["C", 0.1634, 0.1692, 0.6124], ["C", 0.3305, 0.5018, 0.6108], ["C", 0.4989, 0.8372, 0.6124], ["C", 0.4974, 0.3357, 0.6112], ["C", 0.6637, 0.6675, 0.6107], ["C", 0.8315, 0.0024, 0.6113], ["C", 0.6624, 0.1695, 0.6112], ["C", 0.8284, 0.4996, 0.6108], ["C", 0.9964, 0.832, 0.6101], ["C", 0.9965, 0.3352, 0.613], ["Si", 0.1654, 0.6658, 0.5686], ["Si", 0.3332, 0.0009, 0.568], ["Si", 0.1662, 0.1675, 0.5687], ["Si", 0.3327, 0.5, 0.5681], ["Si", 0.5, 0.8342, 0.5686], ["Si", 0.4998, 0.3337, 0.5682], ["Si", 0.6661, 0.6667, 0.568], ["Si", 0.833, 0.0005, 0.5683], ["Si", 0.6658, 0.1673, 0.5682], ["Si", 0.8324, 0.4996, 0.568], ["Si", 0.9993, 0.833, 0.5676], ["Si", 0.9995, 0.3338, 0.5691], ["C", 0.1667, 0.5, 0.5539], ["C", 0.3333, 0.8333, 0.5539], ["C", 0.1667, 1.0, 0.5539], ["C", 0.3333, 0.3333, 0.5539], ["C", 0.5, 0.6667, 0.5539], ["C", 0.5, 0.1667, 0.5539], ["C", 0.6667, 0.5, 0.5539], ["C", 0.8333, 0.8333, 0.5539], ["C", 0.6667, 1.0, 0.5539], ["C", 0.8333, 0.3333, 0.5539], ["C", 0.0, 0.6667, 0.5539], ["C", 0.0, 0.1667, 0.5539], ["Si", 0.1667, 0.5, 0.5107], ["Si", 0.3333, 0.8333, 0.5107], ["Si", 0.1667, 1.0, 0.5107], ["Si", 0.3333, 0.3333, 0.5107], ["Si", 0.5, 0.6667, 0.5107], ["Si", 0.5, 0.1667, 0.5107], ["Si", 0.6667, 0.5, 0.5107], ["Si", 0.8333, 0.8333, 0.5107], ["Si", 0.6667, 1.0, 0.5107], ["Si", 0.8333, 0.3333, 0.5107], ["Si", 0.0, 0.6667, 0.5107], ["Si", 0.0, 0.1667, 0.5107], ["C", 0.1667, 0.6667, 0.4963], ["C", 0.3333, 0.0, 0.4963], ["C", 0.1667, 0.1667, 0.4963], ["C", 0.3333, 0.5, 0.4963], ["C", 0.5, 0.8333, 0.4963], ["C", 0.5, 0.3333, 0.4963], ["C", 0.6667, 0.6667, 0.4963], ["C", 0.8333, 0.0, 0.4963], ["C", 0.6667, 0.1667, 0.4963], ["C", 0.8333, 0.5, 0.4963], ["C", 0.0, 0.8333, 0.4963], ["C", 0.0, 0.3333, 0.4963], ["Si", 0.1667, 0.6667, 0.4532], ["Si", 0.3333, 0.0, 0.4532], ["Si", 0.1667, 0.1667, 0.4532], ["Si", 0.3333, 0.5, 0.4532], ["Si", 0.5, 0.8333, 0.4532], ["Si", 0.5, 0.3333, 0.4532], ["Si", 0.6667, 0.6667, 0.4532], ["Si", 0.8333, 0.0, 0.4532], ["Si", 0.6667, 0.1667, 0.4532], ["Si", 0.8333, 0.5, 0.4532], ["Si", 0.0, 0.8333, 0.4532], ["Si", 0.0, 0.3333, 0.4532], ["C", 1.0, 0.5, 0.4389], ["C", 0.1667, 0.8333, 0.4389], ["C", 0.0, 0.0, 0.4389], ["C", 0.1667, 0.3333, 0.4389], ["C", 0.3333, 0.6667, 0.4389], ["C", 0.3333, 0.1667, 0.4389], ["C", 0.5, 0.5, 0.4389], ["C", 0.6667, 0.8333, 0.4389], ["C", 0.5, 1.0, 0.4389], ["C", 0.6667, 0.3333, 0.4389], ["C", 0.8333, 0.6667, 0.4389], ["C", 0.8333, 0.1667, 0.4389], ["Si", 1.0, 0.5, 0.3957], ["Si", 0.1667, 0.8333, 0.3957], ["Si", 0.0, 0.0, 0.3957], ["Si", 0.1667, 0.3333, 0.3957], ["Si", 0.3333, 0.6667, 0.3957], ["Si", 0.3333, 0.1667, 0.3957], ["Si", 0.5, 0.5, 0.3957], ["Si", 0.6667, 0.8333, 0.3957], ["Si", 0.5, 1.0, 0.3957], ["Si", 0.6667, 0.3333, 0.3957], ["Si", 0.8333, 0.6667, 0.3957], ["Si", 0.8333, 0.1667, 0.3957], ["C", 0.1667, 0.6667, 0.3813], ["C", 0.3333, 0.0, 0.3813], ["C", 0.1667, 0.1667, 0.3813], ["C", 0.3333, 0.5, 0.3813], ["C", 0.5, 0.8333, 0.3813], ["C", 0.5, 0.3333, 0.3813], ["C", 0.6667, 0.6667, 0.3813], ["C", 0.8333, 0.0, 0.3813], ["C", 0.6667, 0.1667, 0.3813], ["C", 0.8333, 0.5, 0.3813], ["C", 0.0, 0.8333, 0.3813], ["C", 0.0, 0.3333, 0.3813], ["H", 0.1667, 0.6667, 0.3569], ["H", 0.3333, 0.0, 0.3569], ["H", 0.1667, 0.1667, 0.3569], ["H", 0.3333, 0.5, 0.3569], ["H", 0.5, 0.8333, 0.3569], ["H", 0.5, 0.3333, 0.3569], ["H", 0.6667, 0.6667, 0.3569], ["H", 0.8333, 0.0, 0.3569], ["H", 0.6667, 0.1667, 0.3569], ["H", 0.8333, 0.5, 0.3569], ["H", 0.0, 0.8333, 0.3569], ["H", 0.0, 0.3333, 0.3569], ["Si", 0.0035, 0.5017, 0.9995], ["Si", 0.1692, 0.8339, 0.0001], ["Si", 0.0029, 0.0023, 0.0005], ["Si", 0.1694, 0.334, 0.9999], ["Si", 0.3359, 0.6715, 0.0005], ["Si", 0.3391, 0.1693, 0.9994], ["Si", 0.5007, 0.5004, 0.0], ["Si", 0.6682, 0.8354, 0.9996], ["Si", 0.5046, 0.0021, 0.0007], ["Si", 0.668, 0.3348, 0.9991], ["Si", 0.8355, 0.6682, 0.9982], ["Si", 0.8384, 0.1687, 0.9998], ["C", 0.168, 0.6679, 0.0148], ["C", 0.3367, 0.0019, 0.0139], ["C", 0.1707, 0.1678, 0.014], ["C", 0.3342, 0.502, 0.0138], ["C", 0.5034, 0.8361, 0.0149], ["C", 0.5024, 0.3348, 0.0145], ["C", 0.6689, 0.668, 0.0137], ["C", 0.8359, 0.0015, 0.0142], ["C", 0.671, 0.1691, 0.0138], ["C", 0.8349, 0.5017, 0.0132], ["C", 0.0016, 0.8344, 0.0138], ["C", 0.0031, 0.3343, 0.014], ["Si", 0.1667, 0.6668, 0.0576], ["Si", 0.3339, 0.0004, 0.0574], ["Si", 0.1675, 0.1668, 0.0574], ["Si", 0.3333, 0.5003, 0.0573], ["Si", 0.5006, 0.8338, 0.0577], ["Si", 0.5005, 0.3336, 0.0574], ["Si", 0.6673, 0.6668, 0.057], ["Si", 0.8336, 0.0002, 0.0575], ["Si", 0.6676, 0.1672, 0.0573], ["Si", 0.8333, 0.5005, 0.0569], ["Si", 0.9998, 0.8331, 0.0572], ["Si", 0.0005, 0.3335, 0.0573], ["C", 0.1667, 0.5, 0.0717], ["C", 0.3333, 0.8333, 0.0717], ["C", 0.1667, 1.0, 0.0717], ["C", 0.3333, 0.3333, 0.0717], ["C", 0.5, 0.6667, 0.0717], ["C", 0.5, 0.1667, 0.0717], ["C", 0.6667, 0.5, 0.0717], ["C", 0.8333, 0.8333, 0.0717], ["C", 0.6667, 1.0, 0.0717], ["C", 0.8333, 0.3333, 0.0717], ["C", 0.0, 0.6667, 0.0717], ["C", 0.0, 0.1667, 0.0717], ["Si", 0.1667, 0.5, 0.115], ["Si", 0.3333, 0.8333, 0.115], ["Si", 0.1667, 1.0, 0.115], ["Si", 0.3333, 0.3333, 0.115], ["Si", 0.5, 0.6667, 0.115], ["Si", 0.5, 0.1667, 0.115], ["Si", 0.6667, 0.5, 0.115], ["Si", 0.8333, 0.8333, 0.115], ["Si", 0.6667, 1.0, 0.115], ["Si", 0.8333, 0.3333, 0.115], ["Si", 0.0, 0.6667, 0.115], ["Si", 0.0, 0.1667, 0.115], ["C", 0.1667, 0.6667, 0.1294], ["C", 0.3333, 0.0, 0.1294], ["C", 0.1667, 0.1667, 0.1294], ["C", 0.3333, 0.5, 0.1294], ["C", 0.5, 0.8333, 0.1294], ["C", 0.5, 0.3333, 0.1294], ["C", 0.6667, 0.6667, 0.1294], ["C", 0.8333, 0.0, 0.1294], ["C", 0.6667, 0.1667, 0.1294], ["C", 0.8333, 0.5, 0.1294], ["C", 0.0, 0.8333, 0.1294], ["C", 0.0, 0.3333, 0.1294], ["Si", 0.1667, 0.6667, 0.1725], ["Si", 0.3333, 0.0, 0.1725], ["Si", 0.1667, 0.1667, 0.1725], ["Si", 0.3333, 0.5, 0.1725], ["Si", 0.5, 0.8333, 0.1725], ["Si", 0.5, 0.3333, 0.1725], ["Si", 0.6667, 0.6667, 0.1725], ["Si", 0.8333, 0.0, 0.1725], ["Si", 0.6667, 0.1667, 0.1725], ["Si", 0.8333, 0.5, 0.1725], ["Si", 0.0, 0.8333, 0.1725], ["Si", 0.0, 0.3333, 0.1725], ["C", 1.0, 0.5, 0.1867], ["C", 0.1667, 0.8333, 0.1867], ["C", 0.0, 0.0, 0.1867], ["C", 0.1667, 0.3333, 0.1867], ["C", 0.3333, 0.6667, 0.1867], ["C", 0.3333, 0.1667, 0.1867], ["C", 0.5, 0.5, 0.1867], ["C", 0.6667, 0.8333, 0.1867], ["C", 0.5, 1.0, 0.1867], ["C", 0.6667, 0.3333, 0.1867], ["C", 0.8333, 0.6667, 0.1867], ["C", 0.8333, 0.1667, 0.1867], ["Si", 1.0, 0.5, 0.2299], ["Si", 0.1667, 0.8333, 0.2299], ["Si", 0.0, 0.0, 0.2299], ["Si", 0.1667, 0.3333, 0.2299], ["Si", 0.3333, 0.6667, 0.2299], ["Si", 0.3333, 0.1667, 0.2299], ["Si", 0.5, 0.5, 0.2299], ["Si", 0.6667, 0.8333, 0.2299], ["Si", 0.5, 1.0, 0.2299], ["Si", 0.6667, 0.3333, 0.2299], ["Si", 0.8333, 0.6667, 0.2299], ["Si", 0.8333, 0.1667, 0.2299], ["C", 0.1667, 0.6667, 0.2443], ["C", 0.3333, 0.0, 0.2443], ["C", 0.1667, 0.1667, 0.2443], ["C", 0.3333, 0.5, 0.2443], ["C", 0.5, 0.8333, 0.2443], ["C", 0.5, 0.3333, 0.2443], ["C", 0.6667, 0.6667, 0.2443], ["C", 0.8333, 0.0, 0.2443], ["C", 0.6667, 0.1667, 0.2443], ["C", 0.8333, 0.5, 0.2443], ["C", 0.0, 0.8333, 0.2443], ["C", 0.0, 0.3333, 0.2443], ["H", 0.1667, 0.6667, 0.2687], ["H", 0.3333, 0.0, 0.2687], ["H", 0.1667, 0.1667, 0.2687], ["H", 0.3333, 0.5, 0.2687], ["H", 0.5, 0.8333, 0.2687], ["H", 0.5, 0.3333, 0.2687], ["H", 0.6667, 0.6667, 0.2687], ["H", 0.8333, 0.0, 0.2687], ["H", 0.6667, 0.1667, 0.2687], ["H", 0.8333, 0.5, 0.2687], ["H", 0.0, 0.8333, 0.2687], ["H", 0.0, 0.3333, 0.2687], ["O", 0.8462, 0.163, 0.9618], ["Ti", 0.6577, 0.1488, 0.6901], ["O", 0.3819, 0.0032, 0.9123], ["O", 0.6471, 0.0098, 0.7147], ["O", 0.0149, 0.307, 0.9066], ["O", 0.1525, 0.4544, 0.8581], ["O", 0.3392, 0.6964, 0.9637], ["Ti", 0.0039, 0.172, 0.932], ["La", 0.9831, 0.0465, 0.8004], ["O", 0.4339, 0.9101, 0.8012], ["Ti", 0.1669, 0.652, 0.8691], ["Ti", 0.0666, 0.5852, 0.7444], ["Ti", 0.4297, 0.9242, 0.8758], ["O", 0.8353, 0.0187, 0.9119], ["O", 0.6708, 0.1774, 0.9163], ["N", 0.3721, 0.5605, 0.7682], ["O", 0.0478, 0.4249, 0.7675], ["O", 0.3258, 0.9092, 0.7209], ["O", 0.1377, 0.9438, 0.8159], ["O", 0.8294, 0.6632, 0.6622], ["O", 0.6769, 0.6952, 0.7629], ["Ti", 0.8161, 0.4793, 0.6936], ["O", 0.3418, 0.3782, 0.7201], ["Ti", 0.6358, 0.0619, 0.8118], ["O", 0.357, 0.1826, 0.9616], ["O", 0.5406, 0.8842, 0.9078], ["N", 0.5356, 0.3969, 0.7762], ["Ti", 0.0151, 0.8497, 0.942], ["Ti", 0.6525, 0.6729, 0.6901], ["O", 0.9745, 0.5623, 0.8735], ["Ti", 0.4673, 0.344, 0.6915], ["N", 0.8378, 0.6812, 0.9576], ["O", 0.3138, 0.0759, 0.768], ["O", 0.0074, 0.0049, 0.9623], ["N", 0.239, 0.8677, 0.8589], ["O", 0.8299, 0.8074, 0.7102], ["N", 0.6235, 0.1497, 0.7696], ["Ti", 0.6801, 0.9946, 0.9353], ["Ti", 0.5002, 0.2165, 0.7582], ["Ti", 0.1822, 0.9156, 0.7486], ["Ti", 0.2443, 0.8505, 0.8146], ["N", 0.3436, 0.1837, 0.6652], ["N", 0.7971, 0.1545, 0.6648], ["O", 0.8333, 0.2379, 0.8057], ["N", 0.6576, 0.5113, 0.7135], ["O", 0.9009, 0.8579, 0.847], ["O", 0.6455, 0.641, 0.901], ["O", 0.6611, 0.3414, 0.6643], ["Ti", 0.0012, 0.8235, 0.6859], ["O", 0.9588, 0.4977, 0.6643], ["O", 0.895, 0.138, 0.7525], ["Ti", 0.6358, 0.5135, 0.8132], ["O", 0.6613, 0.3242, 0.9618], ["O", 0.6692, 0.4091, 0.8387], ["O", 0.4933, 0.1958, 0.7144], ["Ti", 0.5175, 0.527, 0.7491], ["O", 0.2305, 0.7044, 0.9082], ["La", 0.4577, 0.8295, 0.7478], ["Ti", 0.3214, 0.8272, 0.9395], ["O", 0.6766, 0.8251, 0.6626], ["O", 0.0319, 0.8726, 0.9019], ["O", 0.1785, 0.3614, 0.6645], ["O", 0.3305, 0.6618, 0.6625], ["Ti", 0.656, 0.6648, 0.943], ["N", 0.1647, 0.8496, 0.6634], ["O", 0.8773, 0.511, 0.762], ["Ti", 0.3143, 0.0088, 0.6862], ["O", 0.1362, 0.9792, 0.7104], ["N", 0.1699, 0.8365, 0.9605], ["O", 0.0049, 0.4975, 0.9628], ["N", 0.1781, 0.7499, 0.7665], ["O", 0.1599, 0.6509, 0.8227], ["Ti", 0.0808, 0.9447, 0.8606], ["O", 0.5799, 0.0584, 0.8521], ["O", 0.9875, 0.9742, 0.6617], ["N", 0.4958, 0.4992, 0.9607], ["La", 0.8717, 0.4231, 0.9222], ["N", 0.3496, 0.4536, 0.9031], ["Ti", 0.31, 0.5217, 0.6886], ["O", 0.1728, 0.2702, 0.7834], ["La", 0.3401, 0.5576, 0.8225], ["O", 0.1944, 0.5367, 0.719], ["O", 0.4857, 0.0197, 0.6635], ["O", 0.8211, 0.636, 0.8009], ["La", 0.9094, 0.4777, 0.8211], ["O", 0.5017, 0.6658, 0.7125], ["Ti", 0.495, 0.4574, 0.8804], ["Ti", 0.2083, 0.3984, 0.7544], ["O", 0.5072, 0.0034, 0.9624], ["O", 0.9865, 0.8632, 0.7615], ["Ti", 0.3418, 0.343, 0.9373], ["O", 0.8041, 0.3248, 0.7159], ["N", 0.6651, 0.8367, 0.9602], ["O", 0.1652, 0.1848, 0.9136], ["O", 0.0945, 0.1279, 0.8554], ["La", 0.8825, 0.0462, 0.7019], ["Ti", 0.5159, 0.1773, 0.9323], ["Ti", 0.1803, 0.3126, 0.8776], ["O", 0.4098, 0.7528, 0.8584], ["La", 0.6889, 0.8412, 0.8668], ["O", 0.972, 0.6615, 0.715], ["Ti", 0.8384, 0.6759, 0.7564], ["Ti", 0.8315, 0.2588, 0.7617], ["N", 0.4925, 0.5039, 0.6648], ["O", 0.5737, 0.6081, 0.8408], ["O", 0.349, 0.3628, 0.8511], ["O", 0.7143, 0.9489, 0.813], ["O", 0.1718, 0.3195, 0.9622], ["O", 0.4928, 0.3176, 0.9092]]}, "structure_after_r2scan": {"lattice_angstrom": [[9.228, 5.328, 0.0], [-9.228, 5.328, 0.0], [0.0, 0.0, 43.803]], "sites_fractional": [["Si", 0.9914, 0.4978, 0.6273], ["Si", 0.1641, 0.8331, 0.6246], ["Si", 0.9963, 0.9952, 0.6249], ["Si", 0.1648, 0.3355, 0.6266], ["Si", 0.3306, 0.6654, 0.6253], ["Si", 0.3311, 0.1681, 0.6262], ["Si", 0.4959, 0.4995, 0.6255], ["Si", 0.6664, 0.8323, 0.6259], ["Si", 0.4956, 0.0013, 0.6254], ["Si", 0.6622, 0.3333, 0.6254], ["Si", 0.8296, 0.6637, 0.6242], ["Si", 0.8268, 0.1645, 0.6265], ["C", 0.1623, 0.6638, 0.6123], ["C", 0.3305, 0.0006, 0.6108], ["C", 0.1631, 0.1667, 0.6124], ["C", 0.3304, 0.4996, 0.6108], ["C", 0.4985, 0.8343, 0.6125], ["C", 0.4973, 0.3336, 0.6112], ["C", 0.6638, 0.6653, 0.611], ["C", 0.8315, 0.9998, 0.6115], ["C", 0.6624, 0.1669, 0.6113], ["C", 0.8286, 0.4977, 0.6108], ["C", 0.9965, 0.8302, 0.6103], ["C", 0.9964, 0.3329, 0.6129], ["Si", 0.1655, 0.6656, 0.5686], ["Si", 0.333, 0.0004, 0.568], ["Si", 0.1661, 0.1669, 0.5686], ["Si", 0.3328, 0.4997, 0.5681], ["Si", 0.4999, 0.8336, 0.5686], ["Si", 0.4996, 0.3333, 0.5682], ["Si", 0.6661, 0.6662, 0.568], ["Si", 0.8331, 0.0001, 0.5684], ["Si", 0.6658, 0.1668, 0.5682], ["Si", 0.8324, 0.4992, 0.568], ["Si", 0.9993, 0.8326, 0.5677], ["Si", 0.9994, 0.3333, 0.569], ["C", 0.1667, 0.5, 0.5539], ["C", 0.3333, 0.8333, 0.5539], ["C", 0.1667, 1.0, 0.5539], ["C", 0.3333, 0.3333, 0.5539], ["C", 0.5, 0.6667, 0.5539], ["C", 0.5, 0.1667, 0.5539], ["C", 0.6667, 0.5, 0.5539], ["C", 0.8333, 0.8333, 0.5539], ["C", 0.6667, 1.0, 0.5539], ["C", 0.8333, 0.3333, 0.5539], ["C", 0.0, 0.6667, 0.5539], ["C", 0.0, 0.1667, 0.5539], ["Si", 0.1667, 0.5, 0.5107], ["Si", 0.3333, 0.8333, 0.5107], ["Si", 0.1667, 1.0, 0.5107], ["Si", 0.3333, 0.3333, 0.5107], ["Si", 0.5, 0.6667, 0.5107], ["Si", 0.5, 0.1667, 0.5107], ["Si", 0.6667, 0.5, 0.5107], ["Si", 0.8333, 0.8333, 0.5107], ["Si", 0.6667, 1.0, 0.5107], ["Si", 0.8333, 0.3333, 0.5107], ["Si", 0.0, 0.6667, 0.5107], ["Si", 0.0, 0.1667, 0.5107], ["C", 0.1667, 0.6667, 0.4963], ["C", 0.3333, 0.0, 0.4963], ["C", 0.1667, 0.1667, 0.4963], ["C", 0.3333, 0.5, 0.4963], ["C", 0.5, 0.8333, 0.4963], ["C", 0.5, 0.3333, 0.4963], ["C", 0.6667, 0.6667, 0.4963], ["C", 0.8333, 0.0, 0.4963], ["C", 0.6667, 0.1667, 0.4963], ["C", 0.8333, 0.5, 0.4963], ["C", 0.0, 0.8333, 0.4963], ["C", 0.0, 0.3333, 0.4963], ["Si", 0.1667, 0.6667, 0.4532], ["Si", 0.3333, 0.0, 0.4532], ["Si", 0.1667, 0.1667, 0.4532], ["Si", 0.3333, 0.5, 0.4532], ["Si", 0.5, 0.8333, 0.4532], ["Si", 0.5, 0.3333, 0.4532], ["Si", 0.6667, 0.6667, 0.4532], ["Si", 0.8333, 0.0, 0.4532], ["Si", 0.6667, 0.1667, 0.4532], ["Si", 0.8333, 0.5, 0.4532], ["Si", 0.0, 0.8333, 0.4532], ["Si", 0.0, 0.3333, 0.4532], ["C", 1.0, 0.5, 0.4389], ["C", 0.1667, 0.8333, 0.4389], ["C", 0.0, 0.0, 0.4389], ["C", 0.1667, 0.3333, 0.4389], ["C", 0.3333, 0.6667, 0.4389], ["C", 0.3333, 0.1667, 0.4389], ["C", 0.5, 0.5, 0.4389], ["C", 0.6667, 0.8333, 0.4389], ["C", 0.5, 1.0, 0.4389], ["C", 0.6667, 0.3333, 0.4389], ["C", 0.8333, 0.6667, 0.4389], ["C", 0.8333, 0.1667, 0.4389], ["Si", 1.0, 0.5, 0.3957], ["Si", 0.1667, 0.8333, 0.3957], ["Si", 0.0, 0.0, 0.3957], ["Si", 0.1667, 0.3333, 0.3957], ["Si", 0.3333, 0.6667, 0.3957], ["Si", 0.3333, 0.1667, 0.3957], ["Si", 0.5, 0.5, 0.3957], ["Si", 0.6667, 0.8333, 0.3957], ["Si", 0.5, 1.0, 0.3957], ["Si", 0.6667, 0.3333, 0.3957], ["Si", 0.8333, 0.6667, 0.3957], ["Si", 0.8333, 0.1667, 0.3957], ["C", 0.1667, 0.6667, 0.3813], ["C", 0.3333, 0.0, 0.3813], ["C", 0.1667, 0.1667, 0.3813], ["C", 0.3333, 0.5, 0.3813], ["C", 0.5, 0.8333, 0.3813], ["C", 0.5, 0.3333, 0.3813], ["C", 0.6667, 0.6667, 0.3813], ["C", 0.8333, 0.0, 0.3813], ["C", 0.6667, 0.1667, 0.3813], ["C", 0.8333, 0.5, 0.3813], ["C", 0.0, 0.8333, 0.3813], ["C", 0.0, 0.3333, 0.3813], ["H", 0.1667, 0.6667, 0.3569], ["H", 0.3333, 0.0, 0.3569], ["H", 0.1667, 0.1667, 0.3569], ["H", 0.3333, 0.5, 0.3569], ["H", 0.5, 0.8333, 0.3569], ["H", 0.5, 0.3333, 0.3569], ["H", 0.6667, 0.6667, 0.3569], ["H", 0.8333, 0.0, 0.3569], ["H", 0.6667, 0.1667, 0.3569], ["H", 0.8333, 0.5, 0.3569], ["H", 0.0, 0.8333, 0.3569], ["H", 0.0, 0.3333, 0.3569], ["Si", 0.0034, 0.5003, 0.9996], ["Si", 0.1697, 0.8327, 0.0003], ["Si", 0.0034, 0.0011, 0.0007], ["Si", 0.1696, 0.3327, 0.0001], ["Si", 0.3359, 0.6704, 0.0008], ["Si", 0.3396, 0.1682, 0.9997], ["Si", 0.5007, 0.4989, 0.0004], ["Si", 0.668, 0.834, 1.0], ["Si", 0.5044, 0.0005, 0.0009], ["Si", 0.6687, 0.3332, 0.9991], ["Si", 0.836, 0.6671, 0.9983], ["Si", 0.8386, 0.1669, 0.9999], ["C", 0.168, 0.6666, 0.0149], ["C", 0.337, 0.0009, 0.014], ["C", 0.1711, 0.1668, 0.0141], ["C", 0.3342, 0.501, 0.0139], ["C", 0.5033, 0.835, 0.0152], ["C", 0.5031, 0.3337, 0.0146], ["C", 0.6691, 0.6668, 0.0138], ["C", 0.8363, 0.0003, 0.0144], ["C", 0.6712, 0.1677, 0.0138], ["C", 0.8352, 0.5005, 0.0133], ["C", 0.0021, 0.8335, 0.0139], ["C", 0.0033, 0.3332, 0.014], ["Si", 0.1666, 0.6666, 0.0575], ["Si", 0.3339, 0.0002, 0.0574], ["Si", 0.1676, 0.1666, 0.0574], ["Si", 0.3331, 0.5001, 0.0573], ["Si", 0.5007, 0.8337, 0.0578], ["Si", 0.5006, 0.3334, 0.0574], ["Si", 0.6672, 0.6665, 0.0572], ["Si", 0.8336, 0.9999, 0.0574], ["Si", 0.6676, 0.1669, 0.0572], ["Si", 0.8332, 0.5002, 0.0568], ["Si", 1.0, 0.8328, 0.0573], ["Si", 0.0005, 0.3332, 0.0573], ["C", 0.1667, 0.5, 0.0717], ["C", 0.3333, 0.8333, 0.0717], ["C", 0.1667, 1.0, 0.0717], ["C", 0.3333, 0.3333, 0.0717], ["C", 0.5, 0.6667, 0.0717], ["C", 0.5, 0.1667, 0.0717], ["C", 0.6667, 0.5, 0.0717], ["C", 0.8333, 0.8333, 0.0717], ["C", 0.6667, 1.0, 0.0717], ["C", 0.8333, 0.3333, 0.0717], ["C", 0.0, 0.6667, 0.0717], ["C", 0.0, 0.1667, 0.0717], ["Si", 0.1667, 0.5, 0.115], ["Si", 0.3333, 0.8333, 0.115], ["Si", 0.1667, 1.0, 0.115], ["Si", 0.3333, 0.3333, 0.115], ["Si", 0.5, 0.6667, 0.115], ["Si", 0.5, 0.1667, 0.115], ["Si", 0.6667, 0.5, 0.115], ["Si", 0.8333, 0.8333, 0.115], ["Si", 0.6667, 1.0, 0.115], ["Si", 0.8333, 0.3333, 0.115], ["Si", 0.0, 0.6667, 0.115], ["Si", 0.0, 0.1667, 0.115], ["C", 0.1667, 0.6667, 0.1294], ["C", 0.3333, 0.0, 0.1294], ["C", 0.1667, 0.1667, 0.1294], ["C", 0.3333, 0.5, 0.1294], ["C", 0.5, 0.8333, 0.1294], ["C", 0.5, 0.3333, 0.1294], ["C", 0.6667, 0.6667, 0.1294], ["C", 0.8333, 0.0, 0.1294], ["C", 0.6667, 0.1667, 0.1294], ["C", 0.8333, 0.5, 0.1294], ["C", 0.0, 0.8333, 0.1294], ["C", 0.0, 0.3333, 0.1294], ["Si", 0.1667, 0.6667, 0.1725], ["Si", 0.3333, 0.0, 0.1725], ["Si", 0.1667, 0.1667, 0.1725], ["Si", 0.3333, 0.5, 0.1725], ["Si", 0.5, 0.8333, 0.1725], ["Si", 0.5, 0.3333, 0.1725], ["Si", 0.6667, 0.6667, 0.1725], ["Si", 0.8333, 0.0, 0.1725], ["Si", 0.6667, 0.1667, 0.1725], ["Si", 0.8333, 0.5, 0.1725], ["Si", 0.0, 0.8333, 0.1725], ["Si", 0.0, 0.3333, 0.1725], ["C", 1.0, 0.5, 0.1867], ["C", 0.1667, 0.8333, 0.1867], ["C", 0.0, 0.0, 0.1867], ["C", 0.1667, 0.3333, 0.1867], ["C", 0.3333, 0.6667, 0.1867], ["C", 0.3333, 0.1667, 0.1867], ["C", 0.5, 0.5, 0.1867], ["C", 0.6667, 0.8333, 0.1867], ["C", 0.5, 1.0, 0.1867], ["C", 0.6667, 0.3333, 0.1867], ["C", 0.8333, 0.6667, 0.1867], ["C", 0.8333, 0.1667, 0.1867], ["Si", 1.0, 0.5, 0.2299], ["Si", 0.1667, 0.8333, 0.2299], ["Si", 0.0, 0.0, 0.2299], ["Si", 0.1667, 0.3333, 0.2299], ["Si", 0.3333, 0.6667, 0.2299], ["Si", 0.3333, 0.1667, 0.2299], ["Si", 0.5, 0.5, 0.2299], ["Si", 0.6667, 0.8333, 0.2299], ["Si", 0.5, 1.0, 0.2299], ["Si", 0.6667, 0.3333, 0.2299], ["Si", 0.8333, 0.6667, 0.2299], ["Si", 0.8333, 0.1667, 0.2299], ["C", 0.1667, 0.6667, 0.2443], ["C", 0.3333, 0.0, 0.2443], ["C", 0.1667, 0.1667, 0.2443], ["C", 0.3333, 0.5, 0.2443], ["C", 0.5, 0.8333, 0.2443], ["C", 0.5, 0.3333, 0.2443], ["C", 0.6667, 0.6667, 0.2443], ["C", 0.8333, 0.0, 0.2443], ["C", 0.6667, 0.1667, 0.2443], ["C", 0.8333, 0.5, 0.2443], ["C", 0.0, 0.8333, 0.2443], ["C", 0.0, 0.3333, 0.2443], ["H", 0.1667, 0.6667, 0.2687], ["H", 0.3333, 0.0, 0.2687], ["H", 0.1667, 0.1667, 0.2687], ["H", 0.3333, 0.5, 0.2687], ["H", 0.5, 0.8333, 0.2687], ["H", 0.5, 0.3333, 0.2687], ["H", 0.6667, 0.6667, 0.2687], ["H", 0.8333, 0.0, 0.2687], ["H", 0.6667, 0.1667, 0.2687], ["H", 0.8333, 0.5, 0.2687], ["H", 0.0, 0.8333, 0.2687], ["H", 0.0, 0.3333, 0.2687], ["O", 0.8471, 0.159, 0.9619], ["Ti", 0.6575, 0.1413, 0.6895], ["O", 0.3855, 0.9984, 0.9119], ["O", 0.6515, 0.0058, 0.7148], ["O", 0.0149, 0.3001, 0.9071], ["O", 0.1531, 0.4424, 0.8577], ["O", 0.3403, 0.6949, 0.9641], ["Ti", 0.0065, 0.1662, 0.9324], ["La", 0.9904, 0.0397, 0.7999], ["O", 0.4406, 0.901, 0.8011], ["Ti", 0.1747, 0.6437, 0.8695], ["Ti", 0.073, 0.5729, 0.7443], ["Ti", 0.4358, 0.9164, 0.8757], ["O", 0.8365, 0.0106, 0.9123], ["O", 0.672, 0.1716, 0.9167], ["N", 0.3784, 0.5524, 0.7682], ["O", 0.0638, 0.4266, 0.7702], ["O", 0.3292, 0.9027, 0.7207], ["O", 0.1371, 0.9322, 0.8167], ["O", 0.83, 0.6591, 0.6625], ["O", 0.6835, 0.6823, 0.7641], ["Ti", 0.8177, 0.4743, 0.6929], ["O", 0.3471, 0.3704, 0.7202], ["Ti", 0.6438, 0.0543, 0.8114], ["O", 0.358, 0.1797, 0.9618], ["O", 0.5412, 0.8765, 0.9083], ["N", 0.5383, 0.3859, 0.7762], ["Ti", 0.0164, 0.8465, 0.9421], ["Ti", 0.6535, 0.6704, 0.6898], ["O", 0.9817, 0.5536, 0.8738], ["Ti", 0.47, 0.3375, 0.6912], ["N", 0.8375, 0.6813, 0.958], ["O", 0.3156, 0.059, 0.7697], ["O", 0.0089, 0.0021, 0.9625], ["N", 0.2474, 0.8624, 0.859], ["O", 0.8314, 0.8051, 0.71], ["N", 0.6264, 0.1414, 0.7694], ["Ti", 0.6827, 0.9911, 0.9352], ["Ti", 0.4987, 0.2034, 0.7582], ["Ti", 0.1849, 0.9031, 0.7486], ["Ti", 0.2514, 0.8446, 0.8149], ["N", 0.344, 0.1773, 0.6655], ["N", 0.7998, 0.1518, 0.6651], ["O", 0.8348, 0.23, 0.8052], ["N", 0.6595, 0.5055, 0.7135], ["O", 0.9005, 0.8472, 0.847], ["O", 0.648, 0.639, 0.9015], ["O", 0.659, 0.3364, 0.6642], ["Ti", 0.9992, 0.8186, 0.6867], ["O", 0.9605, 0.4937, 0.6642], ["O", 0.9132, 0.1536, 0.7506], ["Ti", 0.642, 0.5015, 0.813], ["O", 0.6625, 0.3213, 0.9618], ["O", 0.6759, 0.3949, 0.8375], ["O", 0.4908, 0.1883, 0.7147], ["Ti", 0.5244, 0.5188, 0.7487], ["O", 0.2331, 0.6983, 0.9086], ["La", 0.4637, 0.8254, 0.7477], ["Ti", 0.3221, 0.8234, 0.9395], ["O", 0.6753, 0.821, 0.6628], ["O", 0.0337, 0.8649, 0.9021], ["O", 0.1788, 0.3546, 0.6644], ["O", 0.3306, 0.6553, 0.6629], ["Ti", 0.6554, 0.6628, 0.9433], ["N", 0.1629, 0.8439, 0.6638], ["O", 0.8791, 0.4856, 0.7621], ["Ti", 0.3115, 0.0012, 0.6861], ["O", 0.1383, 0.9722, 0.7111], ["N", 0.1721, 0.8361, 0.9606], ["O", 0.0047, 0.4967, 0.963], ["N", 0.181, 0.7385, 0.7664], ["O", 0.1698, 0.6463, 0.8233], ["Ti", 0.0804, 0.9341, 0.8602], ["O", 0.5939, 0.0437, 0.8525], ["O", 0.9893, 0.9714, 0.6621], ["N", 0.496, 0.4966, 0.961], ["La", 0.875, 0.4143, 0.9223], ["N", 0.3501, 0.4489, 0.9035], ["Ti", 0.3129, 0.5127, 0.6877], ["O", 0.1804, 0.2655, 0.785], ["La", 0.3406, 0.5415, 0.8222], ["O", 0.1934, 0.52, 0.7191], ["O", 0.4858, 0.0141, 0.6634], ["O", 0.8304, 0.6213, 0.8007], ["La", 0.9199, 0.4679, 0.8218], ["O", 0.5059, 0.6604, 0.7133], ["Ti", 0.4955, 0.4518, 0.8812], ["Ti", 0.2138, 0.3903, 0.7548], ["O", 0.5069, 0.0004, 0.9626], ["O", 0.9883, 0.8514, 0.762], ["Ti", 0.3428, 0.3391, 0.9379], ["O", 0.7994, 0.3182, 0.715], ["N", 0.6645, 0.8336, 0.9606], ["O", 0.1672, 0.1781, 0.9138], ["O", 0.0925, 0.1163, 0.8555], ["La", 0.8876, 0.0467, 0.7018], ["Ti", 0.5158, 0.1716, 0.9327], ["Ti", 0.1828, 0.3019, 0.8776], ["O", 0.4129, 0.7409, 0.8592], ["La", 0.6901, 0.8338, 0.8663], ["O", 0.9707, 0.6523, 0.7161], ["Ti", 0.8439, 0.6626, 0.7574], ["Ti", 0.8338, 0.2625, 0.7612], ["N", 0.4914, 0.4994, 0.6652], ["O", 0.5754, 0.5926, 0.8408], ["O", 0.3491, 0.3478, 0.8524], ["O", 0.7236, 0.9426, 0.8116], ["O", 0.1732, 0.3167, 0.9623], ["O", 0.4964, 0.3141, 0.9096]]}, "definitions": "The barrier for holes is the channel's valence edge less the insulator's, and that for electrons is the insulator's conduction edge less the channel's. By our own rule, the glass's valence edge passes over one filled level for every 20 anions, which in oxides usually puts it 0.2 to 0.7 eV under the highest, and with nitrogen can put it further. Its conduction edge passes over up to as many empty levels that are spread over fewer than ten atoms.", "run_times": ["r²SCAN and HSE06 on the channel's crystal (8 atoms): 8 s on 16 vCPUs (Intel Xeon).", "melt, quench and vibrations of the glass with PET-MAD, 6 runs (109 atoms): 1,960 to 2,066 s each on 4 vCPUs (AMD EPYC).", "r²SCAN relaxation of the glass in the DFT code, 6 runs (109 atoms): 260 to 819 s each on 16 vCPUs (AMD EPYC, Intel Xeon).", "levels of the glass in the DFT code, once with HSE06 and twice with dielectric-dependent PBE0, 6 runs (109 atoms): 395 to 1,138 s each on 16 vCPUs (AMD EPYC, Intel Xeon).", "melt and quench of the insulator on the channel with PET-MAD, 10 runs (277 atoms): 1,145 to 2,406 s each on 16 vCPUs (AMD EPYC).", "r²SCAN relaxation of the stack in the DFT code, 10 runs (373 atoms): 278 to 535 s each on 16 vCPUs (AMD EPYC, Intel Xeon)."]}